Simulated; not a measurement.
{"formula": "Ca3Zn2In4", "space_group": "C2/m", "property": "relaxed structure and formation energy", "method": {"name": "r²SCAN", "program": "dft", "known_error": "On alloys and other crystals with few anions or none in our tests, it missed measured formation enthalpies by 0.05 eV per atom and volumes by 1.5% on average. Its competing phases and elements may have used any of our builds. Put on one zero, their energies agreed within 0.13 meV per atom in nine of ten, but about one magnetic run in fifty ended in another state."}, "notes": ["A learned potential took the relaxation's first steps, and DFT finished it. No distortion of lower symmetry was looked for, except any that an order of spins or orbitals brings, so the crystal may be unstable against one.", "The hull is built from a list of measured and predicted phases of these elements, in the same method. Most of those were relaxed by a learned potential and then loosely by DFT, which in a few left the potential's cell as it was.", "The states at the Fermi level are averaged over about 0.1 eV.", "A label such as Ca1 counts that element's sites, in the structure's order.", "The formation energy is relative to fcc Ca, hcp Zn and tetragonal In.", "Our list of phases has no other structure of this formula, so none was compared."], "values": {"formation_energy_eV_per_atom": -0.495, "energy_above_hull_meV_per_atom": 16, "cohesive_energy_eV_per_atom": 2.58, "band_gap_eV": 0.0, "states_at_fermi_level_per_eV_per_atom": 0.3, "unenhanced_sommerfeld_coefficient_mJ_per_K2_per_mol_of_atoms": 0.71, "density_g_per_cm3": 5.24, "volume_Å3_per_atom": 25.01, "magnetic_order": "none", "dimensions_of_bonding": 3, "is_polar": false, "nearest_neighbours_Å": {"Zn–In": 2.72, "Ca–In": 3.21, "Ca–Zn": 3.25}, "neighbours": {"Ca1": "8 In (2 at 3.21, 2 at 3.27 and 4 at 3.44 Å), 4 Zn at 3.32 Å and 2 Ca at 3.82 Å", "Ca2": "4 Zn (1 at 3.25, 2 at 3.32 and 1 at 3.42 Å), 8 In at 3.27 to 3.83 Å and 2 Ca at 3.79 and 3.82 Å", "Zn": "3 In (2 at 2.72 and 1 at 2.73 Å) and 6 Ca (1 at 3.25, 4 at 3.32 and 1 at 3.42 Å)", "In1": "2 Zn at 2.72 Å, 2 In at 2.92 and 3.22 Å and 6 Ca at 3.21 to 3.47 Å", "In2": "1 Zn at 2.73 Å, 3 In (2 at 2.91 and 1 at 3.22 Å) and 6 Ca (3 at 3.27, 2 at 3.44 and 1 at 3.83 Å)"}, "lowest_mixture_of_other_formulas": [{"formula": "CaZnIn", "space_group": "Pnma", "share_of_atoms": 0.667, "formation_energy_eV_per_atom": -0.47, "structure_is_from": "OQMD"}, {"formula": "CaIn2", "space_group": "P6_3/mmc", "share_of_atoms": 0.333, "formation_energy_eV_per_atom": -0.594, "structure_is_from": "the Materials Project"}], "energy_above_that_mixture_meV_per_atom": 16}, "structure": {"cell": {"a": 11.131, "b": 4.744, "c": 9.242, "beta": 112.71}, "sites": [["Ca", "2a", 0, 0, 0], ["Ca", "4i", 0.3254, 0, 0.3517], ["Zn", "4i", 0.3994, 0, 0.7284], ["In", "4i", 0.0297, 0, 0.3593], ["In", "4i", 0.2578, 0, 0.9124]], "relaxed_in": "r²SCAN", "before_relaxation": {"source": "a calculated one from the Alexandria database", "space_group": "C2/m", "cell": {"a": 11.199, "b": 4.819, "c": 9.268, "beta": 113.58}, "sites": [["Ca", "2a", 0, 0, 0], ["Ca", "4i", 0.3262, 0, 0.3502], ["Zn", "4i", 0.3996, 0, 0.728], ["In", "4i", 0.0326, 0, 0.3614], ["In", "4i", 0.2598, 0, 0.9149]]}}, "notes_on_the_results": {"notes": ["The relaxed crystal is itself among the listed phases, one from Alexandria.", "No moments survive from a start with parallel spins."]}, "run_times": {"relaxation_and_ground_state": ["The learned potential PET-MAD, first guess at the structure, which DFT may not use (9 atoms): 12 s on 4 vCPUs (AMD EPYC).", "r²SCAN single point, 2 runs (9 atoms): 13 s (180 k-points, light settings) and 15 s (50 k-points, spin-polarised) on 4 vCPUs (AMD EPYC).", "r²SCAN single point, 2 runs (9 atoms): 9 s (180 k-points, spin-polarised, light settings) and 12 s (480 k-points) on 16 vCPUs (AMD EPYC).", "r²SCAN relaxation (9 atoms, 192 k-points, 5 steps): 14 s on 16 vCPUs (AMD EPYC).", "r²SCAN single point with band energies (9 atoms, 240 k-points, bands at 298 k-points): 20 s on 16 vCPUs (AMD EPYC).", "Together these used 17 vCPU-minutes."]}}